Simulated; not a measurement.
{"formula": "Sc2Pd2Si3", "space_group": "Cmcm", "property": "plasma frequency and Fermi velocity", "method": {"name": "r²SCAN", "program": "The DFT code and BoltzTraP2 26.3.1", "known_error": "In our tests on 28 metals, its plasma frequencies missed the measured ones by 13% in the median and were mostly too high, most of all in the magnets Fe and FeSn, at 1.7 and 2.6 times the measured."}, "notes": ["BoltzTraP2 interpolated the bands from 1110 irreducible k-points. The sums over the Fermi surface are at 300 K, without spin–orbit coupling. The plasma frequency is Drude's, unscreened. All electrons are taken to have one mean free path λ, which isn't calculated. Correlations that make electrons heavier are left out."], "values": {"plasma_frequency_eV": 2.61, "rms_fermi_velocity_1e5_m_per_s": 3.03, "resistivity_times_mean_free_path_1e-16_ohm_m2": 25.0, "lowest_plasma_frequency_eV": 1.98, "highest_plasma_frequency_eV": 3.32, "resistivity_times_mean_free_path_along_best_axis_1e-16_ohm_m2": 16.6, "resistivity_times_mean_free_path_along_worst_axis_1e-16_ohm_m2": 40.1}, "structure": {"cell": {"a": 3.96, "b": 17.057, "c": 6.791}, "sites": [["Sc", "4c", 0, 0.0524, 0.25], ["Sc", "4c", 0, 0.8477, 0.25], ["Pd", "8f", 0, 0.3085, 0.5475], ["Si", "4c", 0, 0.2253, 0.25], ["Si", "8f", 0, 0.4397, 0.0738]], "relaxed_in": "r²SCAN", "starting_structure": "a calculated one from the Alexandria database"}, "ground_state": {"method": "r²SCAN", "program": "dft", "energy_above_hull_meV_per_atom": 30, "magnetic_order": "none"}, "notes_on_the_results": {"notes": ["The plasma frequency is 3.32 eV along a, 2.33 along b and 1.98 along c, with a root mean square of 2.61. On their own k-mesh, these sums have 0.46 states per eV and atom at the Fermi level.", "The resistivity times λ is 16.6 × 10⁻¹⁶ Ω m² along a, 28.9 along b and 40.1 along c, with a harmonic mean of 25.0."]}, "run_times": {"this_property": ["r²SCAN single point with band energies, 7 runs (14 atoms, 200 k-points): from 12 s (bands at 80 k-points) to 43 s (bands at 1,110 k-points) on 16 vCPUs (AMD EPYC), summing to 2.5 min.", "BoltzTraP2, band interpolation and Boltzmann transport, 4 runs (14 atoms): from 2 s (6 bands, 80 irreducible k-points) to 6 s (7 bands, 1,110 irreducible k-points) on 4 vCPUs (AMD EPYC), summing to 14 s.", "Together these used 40 vCPU-minutes."]}}